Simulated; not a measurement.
{"formula": "Cu2SiSeS2", "space_group": "Imm2", "property": "point defect", "of": {"defect": "Mg on Cu's site"}, "method": {"name": "r²SCAN supercell at one k-point, searched from several starting structures in PBEsol, corrected for its size, and set against HSE06's band edges", "program": "VASP 6.6.1, with our DFT code for the band edges and the permittivity, and pydefect 0.10.1 for the correction", "known_error": "Twenty donors' levels were 0.15 eV from measured ones on average, but the seven deeper than 0.1 eV were 0.4 off and the worst 1.4; formation energies were 0.5 eV off for Schottky and Frenkel pairs, nearly all in halides, and a like calculation of neutral oxygen vacancies was 0.8 eV off."}, "notes": ["Charges from +1 to −1 were calculated, in a supercell of 54 atoms whose images lie 11.1 Å apart. There, at one mean-value k-point, away from Γ, VASP relaxed nine defect structures with PBEsol, and then, with r²SCAN, the best at each charge that the defect held. A relaxation stops, often at its first step in the second functional, once it is predicted to gain under 4 meV more in the first or 8 meV in the second, and that gain is counted. One that runs out of steps may have up to 50 meV left. The size correction (after Kumagai and Oba) uses a static permittivity of 9.8 to 12.5 by axis.", "Only the nearest neighbours are listed, so longer bonds may be left out.", "The remaining notes are on the crystal's structure and ground state.", "r²SCAN puts Cu's and Ag's filled d levels too high, so such a compound's gap is typically 0.6 to 1.1 eV too narrow, and can close."], "caution": "Some of these results are doubtful; see the notes after them.", "structure": {"cell": {"a": 3.745, "b": 11.056, "c": 5.371}, "sites": [["Cu", "4d", 0, 0.3252, 0], ["Si", "2a", 0, 0, 0.0602], ["Se", "2b", 0, 0.5, 0.2856], ["S", "4d", 0, 0.1631, 0.2632]], "relaxed_in": "r²SCAN", "starting_structure": "a calculated one, made by putting other elements into a structure from the Materials Project or the Crystallography Open Database and relaxing it with the learned potential PET-OMat"}, "values": {"host_band_gap_eV": 1.26, "stable_charges": [1, 0], "transition_levels": [{"charges": "+1/0", "above_valence_band_eV": 1.22, "below_conduction_band_eV": 0.04, "kind": "shallow donor"}], "formation_energy_with_fermi_level_at_valence_band_top_eV": {"+1": 0.3, "0": 1.52, "-1": 2.79}, "formation_energy_with_fermi_level_in_mid_gap_eV": 0.93, "growth_for_these_energies": {"favours_the_defect": "most", "chemical_potentials_from_elements_at_0_K_eV": {"Mg": -2.5, "Cu": -0.02}, "in_equilibrium_with": ["solid Cu₄Si from our own calculations", "solid Cu₃SiSe₄ from OQMD", "solid SiSe₂ (structure by analogy)", "solid Mg₂SiS₄ from the Materials Project"]}}, "ground_state": {"method": "r²SCAN", "program": "our DFT code", "energy_above_hull_meV_per_atom": 5, "magnetic_order": "none"}, "notes_on_the_results": {"notes": ["Aligned by the mean electrostatic potential, HSE06's valence-band top lies 0.69 eV below r²SCAN's, and its conduction-band bottom 0.07 eV above r²SCAN's, whose gap is 0.50 eV with the supercell's settings. Unless it is said below, a deep level stays put while those edges move, so its depth changes by that edge's shift.", "The level (+1/0) is shallow: no deeper state of its electron was found by a search that began in PBEsol, and a hydrogen-like model with a calculated band mass of 0.35 free-electron masses binds it by roughly 0.042 eV. No negative state was found to be stable in the gap (though −1 misses by only 0.01 eV).", "At a charge of +1, it has 3 S at 2.38 Å and 1 Se at 2.55 Å, where Cu had 3 S at 2.27 Å and 1 Se at 2.47 Å.", "At a charge of −1 it or the atoms near it can rearrange, but the best such structure that was found misses being stable by 0.01 eV where it comes nearest: it has 3 S at 2.38 Å and 1 Se at 2.62 Å, where Cu had 3 S at 2.27 Å and 1 Se at 2.47 Å, and one Si atom has moved 1.0 Å towards the defect's site.", "These energies put the crystal 5 meV per atom above its competing phases of other formulas, which is within the functional's error, so it is taken as level with them, which narrows the chemical potentials' range or fixes them.", "At a charge of −1 the extra electrons spread widely from each of the search's usual starting structures that settled in PBEsol, whose conduction band lies too low. So four distorted starting structures were relaxed again at a k-point where that band lies 0.83 eV higher. The lowest structure that kept those electrons localised was relaxed in r²SCAN at the usual k-point, and kept them there too.", "Another form of this crystal is 5 meV per atom lower, so this one may be unstable to a distortion that this supercell can't hold."]}, "run_times": {"this_property": ["Our DFT code, r²SCAN single point (6 atoms, 72 k-points): 6 s on 4 vCPUs (Intel Xeon 6975P-C).", "Our DFT code, HSE06 single point with band energies (6 atoms, 135 k-points, bands at 1 k-point): 36 s on 16 vCPUs (AMD EPYC).", "Our DFT code, r²SCAN single point with band energies (6 atoms, 243 k-points, bands at 4 k-points): 10 s on 4 vCPUs (AMD EPYC).", "Our DFT code, r²SCAN DFPT Γ-point phonons, permittivity and Born charges with their ground state (6 atoms, 320 k-points, further k-points of its own for the field's response): 2.4 min on 4 vCPUs (Intel Xeon 6975P-C).", "pydefect, finite-size charge corrections, 13 runs: 2 to 3 s each on 4 vCPUs, summing to 27 s.", "Its runs, timed or not, include those on the perfect crystal, and any on an element, but not those behind its hull of competing phases."]}}